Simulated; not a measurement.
{"formula": "MnAl12", "space_group": "Im-3", "property": "magnetocrystalline anisotropy and orbital moments", "method": {"name": "r²SCAN with spin–orbit coupling, by second variation with a local stand-in for r²SCAN's exchange–correlation kernel in the spins' response", "program": "dft", "known_error": "We haven't tested its orbital moments against measurements."}, "notes": ["In the calculated order, spins are opposed in all of the Mn–Mn pairs at 6.46 Å and in none at 7.46 Å. The real crystal's pattern can be another.", "Orbital moments are means over a site's atoms, within atomic spheres, in second variation, and positive where parallel to the atom's spin.", "The finest k-mesh has 125 points, with 223 empty bands and a smearing of 0.1 eV.", "The remaining notes are on the crystal's structure and ground state.", "r²SCAN can give a metal moments that are too large, or that the real one lacks, and can choose the wrong order."], "structure": {"cell": {"a": 7.457}, "sites": [["Mn", "2a", 0, 0, 0], ["Al", "24g", 0, 0.1868, 0.3042]], "relaxed_in": "r²SCAN", "starting_structure": "a calculated one from the Materials Project"}, "values": {"anisotropy_constant_MJ_per_m3": null, "orbital_moments_μB": {"spins along a": {"Mn": 0.007}}}, "ground_state": {"method": "r²SCAN", "program": "dft", "energy_above_hull_meV_per_atom": 3, "magnetic_order": "antiferromagnetic"}, "notes_on_the_results": {"notes": ["Spin–orbit coupling is added to the collinear state by second variation. In r²SCAN the spin moments within atomic spheres are Mn ±2.10 μB.", "The crystal and its order are cubic, so to second order in the coupling no direction is favoured. The fourth-order constant that is left isn't calculated. In a metal it is usually some hundredths of a MJ/m³, but can be much more where an atom has a large orbital moment."]}, "run_times": {"this_property": ["r²SCAN single point with force-theorem magnetic anisotropy (26 atoms, 5×5×5 k-mesh, spin-polarised): 24 s on 16 vCPUs (AMD EPYC)."]}}